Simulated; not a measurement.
{"formula": "Sr5SeS4", "space_group": "C2/m", "property": "point defect", "of": {"defect": "N on S's site", "site": ["S", "4i", 0.2007, 0, 0.2981]}, "method": {"name": "HSE06 supercell at one k-point, with the atoms held where r²SCAN+rVV10 left them after a search in PBEsol, and corrected for its size", "program": "VASP 6.6.1, with our DFT code for the band gap and the permittivities, and pydefect 0.10.1 for the correction"}, "notes": ["The remaining notes are on the crystal's structure and ground state.", "The gap in r²SCAN+rVV10 is typically 20 to 30% too narrow, by our tests."], "caution": "Some of these results are doubtful; see the notes after them.", "values": {"host_band_gap_eV": 3.29, "stable_charges": [2, 0, -1], "further_charges_may_be_stable": true, "transition_levels": [{"charges": "+2/0", "above_valence_band_eV": 0.8, "below_conduction_band_eV": 2.49}, {"charges": "0/-1", "above_valence_band_eV": 1.73, "below_conduction_band_eV": 1.56}]}, "structure": {"cell": {"a": 14.216, "b": 4.285, "c": 10.502, "beta": 119.5}, "sites": [["Sr", "2a", 0, 0, 0], ["Sr", "4i", 0.2019, 0, 0.8045], ["Sr", "4i", 0.3969, 0, 0.6034], ["Se", "2c", 0, 0, 0.5], ["S", "4i", 0.2007, 0, 0.2981], ["S", "4i", 0.4008, 0, 0.0996]], "relaxed_in": "r²SCAN+rVV10", "starting_structure": "a calculated one from the Alexandria database"}, "ground_state": {"method": "r²SCAN+rVV10", "program": "our DFT code", "energy_above_hull_meV_per_atom": 5, "magnetic_order": "none"}, "notes_on_the_results": {"notes": ["Charges from +3 to −1 were calculated, in a supercell of 50 atoms whose images lie 10.5 Å apart. There, at one mean-value k-point, away from Γ, VASP relaxed 20 defect structures with PBEsol, and then, with r²SCAN+rVV10, the best at each charge that the defect held. A relaxation stops, often at its first step in the second functional, once it is predicted to gain under 4 meV more in the first or 8 meV in the second, and that gain is counted. One that runs out of steps may have up to 50 meV left. The size correction (after Kumagai and Oba) uses a static permittivity of 10.3. Of two sites it is on the one that is lowest at a charge of −1, by 0.01 eV in PBEsol. Its other charges were started only there, and on another site its levels may differ.", "VASP then ran HSE06 on five of the defect's structures and on the perfect cell, with the atoms held. Those are the states that were stable in r²SCAN or might become so, and the hybrid hasn't tested any other charge. The valence-band top is the perfect cell's highest level, moved by r²SCAN's step from its k-point to the true top, and the gap of 3.3 eV is HSE06's by our DFT code.", "As the Fermi level rises through the gap, the defect's charge goes from +2 to 0, then −1. (+2/0) lies 0.80 eV above the valence-band top and 2.49 eV below the conduction-band bottom. It takes more than one electron at once, but there the charge +1 lies 0.09 eV higher, so near that a negative U isn't shown. (0/−1) lies 1.73 eV above the valence-band top and 1.56 eV below the conduction-band bottom.", "Counting from the valence-band top, the study from r²SCAN+rVV10's energies, in the same gap, has (+2/0) at 0.59 eV; (0/−1) at 1.65 eV.", "At a charge of −1, it has 6 Sr at 2.71 to 2.77 Å, where S had 6 Sr at 3.00 to 3.04 Å. At a charge of 0, with one unpaired electron and 94% of the atoms' spin on one N, it has 6 Sr at 2.84 to 2.94 Å, where S had 6 Sr at 3.00 to 3.04 Å. At a charge of +2, with one unpaired electron and 77% of the atoms' spin on one N, it has 1 S at 1.67 Å and 2 Sr at 2.44 Å, where S had 6 Sr at 3.00 to 3.04 Å (of which 4 Sr are now 3.90 to 5.31 Å away), and lies 2.4 Å off the site.", "At a charge of +2 it has moved so far that it is really an interstitial beside a vacancy. Only the nearest neighbours are listed, so longer bonds may be left out.", "HSE06 often makes so wide a gap too narrow, by a few tenths of an eV or, in the widest, by over 2 eV, so levels may lie further from one edge or both than is given, and one just inside the true gap may be missed."], "on_the_method": {"known_error": "Only two deep acceptors' levels were checked, which were 0.06 and 0.13 eV deeper than measured."}}, "run_times": {"this_property": ["Our DFT code, r²SCAN single point, 2 runs (10 atoms): 6 s (36 k-points) and 16 s (144 k-points) on 4 vCPUs (AMD EPYC).", "Our DFT code, r²SCAN single point with band energies (10 atoms, 36 k-points, bands at 86 k-points): 8 s on 16 vCPUs (AMD EPYC).", "Our DFT code, r²SCAN single point with band energies (10 atoms, 36 k-points, bands at 33 k-points): 13 s on 4 vCPUs (AMD EPYC).", "Our DFT code, HSE06 single point with band energies (10 atoms, 36 k-points, bands at 1 k-point): 43 s on 16 vCPUs (Intel Xeon).", "Our DFT code, r²SCAN single point with band energies (10 atoms, 81 k-points, bands at 4 k-points): 12 s on 4 vCPUs (Intel Xeon).", "Our DFT code, r²SCAN DFPT Γ-point phonons, permittivity and Born charges with their ground state (10 atoms, 36 k-points, further k-points of its own for the field's response): 22 s on 16 vCPUs (Intel Xeon).", "pydefect, finite-size charge corrections, 26 runs: 1 to 3 s each on 4 vCPUs (AMD EPYC), summing to 60 s.", "Its runs, timed or not, include those on the perfect crystal, and the semilocal search for the defect's structures."]}}